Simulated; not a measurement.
{"formula": "C18H38Cl4CrO4Zn2", "space_group": "P-1", "property": "relaxed structure and formation energy", "method": {"name": "r²SCAN+rVV10", "program": "dft", "known_error": "On molecular and organic crystals with hydrogen in our tests, none with a Hubbard U, it put 14 formation energies 0.1 eV per atom below their measured enthalpies, and made volumes 5% too small, on average. Its competing phases and elements may have used any of our builds. Put on one zero, their energies agreed within 0.13 meV per atom in nine of ten, but about one magnetic run in fifty ended in another state."}, "notes": ["The hull is built from a list of measured and predicted phases of these elements, in the same method. Most of those were relaxed by a learned potential and then loosely by DFT, which in a few left the potential's cell as it was.", "In our tests the cohesive energies of 22 transition metals missed by 0.4 eV per atom on average, and a compound carries its elements' errors in proportion.", "The formation energy leaves out zero-point energy, which matters with so much hydrogen.", "The cohesive energy is relative to free atoms, and not to free molecules.", "An organic compound can lie far above the hull and still keep, since its bonds change only over high barriers.", "The groups are judged by their atoms' distances, and leave out bonds to metals.", "A label such as H1 counts that element's sites, in the structure's order.", "Our list of phases has no other structure of this formula, so none was compared.", "Without a U, the gap in r²SCAN+rVV10 of a compound with moments on an open d shell can be several times too narrow.", "r²SCAN+rVV10 can choose the wrong magnetic order, or give one to a crystal that really has none."], "caution": "Some of these results are doubtful; see the notes after them.", "values": {"formation_energy_eV_per_atom": -0.348, "energy_above_hull_meV_per_atom": 153, "cohesive_energy_eV_per_atom": 4.1, "band_gap_eV": 1.35, "gap_is_direct": true, "least_direct_gap_eV": 1.35, "density_g_per_cm3": 1.73, "volume_Å3_per_atom": 9.19, "magnetic_order": "ferromagnetic", "kind_of_order_is_decided_in_this_method": false, "net_moment_μB_per_formula_unit": 4.0, "covalent_groups_of_non_metals_per_formula_unit": {"C4H8O": 4, "CH3": 2}, "dimensions_of_bonding": 0, "is_polar": false, "nearest_neighbours_Å": {"H–C": 1.09, "C–O": 1.45, "Zn–C": 1.95, "Cr–O": 2.05, "Zn–Cl": 2.3}, "neighbours": {"Cr": "2 O at 2.05 Å (180° apart) and 4 Cl (2 at 2.43 and 2 at 2.69 Å) [CrO₂Cl₄ octahedron, uneven bonds, angles 85 to 95°]", "Zn": "1 C at 1.95 Å, 1 O at 2.08 Å and 2 Cl at 2.30 and 2.39 Å [ZnCOCl₂, with angles of 96 to 132°]", "H1, H2, H3, H4, H5, H6, H7, H8, H9, H10, H11, H12, H13, H14, H15, H16, H17, H18 and H19": "1 C at 1.09 to 1.10 Å", "C1, C4, C5 and C7": "2 H at 1.09 to 1.10 Å (110° apart), 1 O at 1.45 to 1.46 Å and 1 C at 1.51 to 1.53 Å (O–C–C 103 to 106°)", "C2": "3 H (2 at 1.09 and 1 at 1.10 Å) and 1 Zn at 1.95 Å", "C3, C6, C8 and C9": "2 H at 1.09 Å (108 to 109° apart) and 2 C at 1.51 to 1.54 Å (C–C–C 102 to 105°)", "O1": "2 C at 1.45 and 1.46 Å (108° apart) and 1 Cr at 2.05 Å", "O2": "2 C at 1.45 and 1.46 Å (110° apart) and 1 Zn at 2.08 Å", "Cl1 and Cl2": "1 Zn at 2.30 to 2.39 Å and 1 Cr at 2.43 to 2.69 Å (Zn–Cl–Cr 86 to 91°)"}, "shortest_distances_of_other_pairs_Å": {"Cr–Zn": 3.43}, "lowest_mixture_of_other_formulas": [{"formula": "CH4", "space_group": "I-43m", "share_of_atoms": 0.616, "formation_energy_eV_per_atom": -0.258, "structure_is_from": "the Materials Project"}, {"formula": "C", "share_of_atoms": 0.145}, {"formula": "Cr(OH)3", "space_group": "R-3", "share_of_atoms": 0.104, "formation_energy_eV_per_atom": -1.597, "structure_is_by_analogy": true}, {"formula": "ZnCl2", "space_group": "P4_2/nmc", "share_of_atoms": 0.075, "formation_energy_eV_per_atom": -1.424, "structure_is_from": "the Materials Project"}, {"formula": "ZnCl2·3H2O", "space_group": "P-1", "share_of_atoms": 0.06, "formation_energy_eV_per_atom": -1.164, "structure_is_from": "the Materials Project"}], "energy_above_that_mixture_meV_per_atom": 153}, "structure": {"cell": {"a": 7.568, "b": 8.896, "c": 10.517, "alpha": 68.45, "beta": 70.27, "gamma": 77.24}, "sites": [["Cr", "1a", 0, 0, 0], ["Zn", "2i", 0.1277, 0.9234, 0.303], ["H", "2i", 0.0226, 0.5976, 0.2239], ["H", "2i", 0.053, 0.6286, 0.0401], ["H", "2i", 0.0325, 0.7656, 0.5721], ["H", "2i", 0.1015, 0.6297, 0.4711], ["H", "2i", 0.1554, 0.3158, 0.1704], ["H", "2i", 0.1828, 0.5929, 0.756], ["H", "2i", 0.2732, 0.718, 0.4918], ["H", "2i", 0.2566, 0.4562, 0.9044], ["H", "2i", 0.2665, 0.0522, 0.4837], ["H", "2i", 0.2569, 0.3448, 0.3963], ["H", "2i", 0.2878, 0.1779, 0.6821], ["H", "2i", 0.3728, 0.439, 0.6049], ["H", "2i", 0.3535, 0.2305, 0.0574], ["H", "2i", 0.3957, 0.4773, 0.1415], ["H", "2i", 0.4138, 0.1102, 0.8128], ["H", "2i", 0.4251, 0.6891, 0.8677], ["H", "2i", 0.5027, 0.0301, 0.3727], ["H", "2i", 0.5102, 0.3758, 0.7259], ["H", "2i", 0.5026, 0.2944, 0.3802], ["C", "2i", 0.0498, 0.3688, 0.8588], ["C", "2i", 0.1321, 0.7413, 0.477], ["C", "2i", 0.2152, 0.4648, 0.8119], ["C", "2i", 0.2999, 0.2553, 0.1586], ["C", "2i", 0.3146, 0.2059, 0.7663], ["C", "2i", 0.3706, 0.378, 0.7163], ["C", "2i", 0.3659, 0.1041, 0.3805], ["C", "2i", 0.3876, 0.2817, 0.3455], ["C", "2i", 0.4273, 0.3455, 0.183], ["O", "2i", 0.1379, 0.2031, 0.8797], ["O", "2i", 0.2941, 0.0992, 0.2702], ["Cl", "2i", 0.1158, 0.8978, 0.7703], ["Cl", "2i", 0.2772, 0.8682, 0.0825]], "relaxed_in": "r²SCAN+rVV10", "before_relaxation": {"source": "a measured one from the Crystallography Open Database", "space_group": "P-1", "cell": {"a": 7.853, "b": 8.87, "c": 10.79, "alpha": 68.76, "beta": 71.74, "gamma": 77.43}, "sites": [["Cr", "1a", 0, 0, 0], ["Zn", "2i", 0.1295, 0.9146, 0.3011], ["H", "2i", 0.0151, 0.5955, 0.2015], ["H", "2i", 0.0213, 0.6164, 0.0455], ["H", "2i", 0.0541, 0.7682, 0.5507], ["H", "2i", 0.0808, 0.6417, 0.4697], ["H", "2i", 0.1832, 0.3051, 0.1644], ["H", "2i", 0.1879, 0.5777, 0.7602], ["H", "2i", 0.2531, 0.6985, 0.4819], ["H", "2i", 0.2619, 0.4621, 0.8917], ["H", "2i", 0.27, 0.0606, 0.4734], ["H", "2i", 0.2762, 0.3341, 0.3867], ["H", "2i", 0.3268, 0.1417, 0.729], ["H", "2i", 0.3391, 0.4092, 0.631], ["H", "2i", 0.3557, 0.2232, 0.0728], ["H", "2i", 0.397, 0.4502, 0.1531], ["H", "2i", 0.4067, 0.1346, 0.8515], ["H", "2i", 0.4449, 0.6995, 0.8533], ["H", "2i", 0.474, 0.0239, 0.3878], ["H", "2i", 0.4804, 0.3827, 0.7199], ["H", "2i", 0.4889, 0.2808, 0.3764], ["C", "2i", 0.0571, 0.3689, 0.8668], ["C", "2i", 0.1294, 0.733, 0.4723], ["C", "2i", 0.2177, 0.4634, 0.8148], ["C", "2i", 0.3039, 0.2418, 0.1631], ["C", "2i", 0.3185, 0.1955, 0.797], ["C", "2i", 0.3558, 0.3703, 0.7252], ["C", "2i", 0.3588, 0.0954, 0.3831], ["C", "2i", 0.3863, 0.2716, 0.3456], ["C", "2i", 0.4267, 0.3306, 0.1891], ["O", "2i", 0.1357, 0.2004, 0.8869], ["O", "2i", 0.2918, 0.088, 0.2742], ["Cl", "2i", 0.1074, 0.9055, 0.7717], ["Cl", "2i", 0.2646, 0.8578, 0.0881]]}}, "measured": ["Measured at 120 K: a = 7.853 Å, b = 8.870 Å, c = 10.790 Å, α = 68.76°, β = 71.74° and γ = 77.43° (Kreisel et al., Acta Crystallographica C, 2006; COD 2015694). The relaxed volume is 6.7% smaller. In the measured cell, the relaxed fractional coordinates put the farthest atom 0.62 Å from its measured place."], "notes_on_the_results": {"notes": ["DFT reaches this structure both by itself and after a learned potential has taken the relaxation's first steps. No distortion of lower symmetry was looked for, except any that an order of spins or orbitals brings, so the crystal may be unstable against one.", "Its volume ends 7% smaller than in the measured structure from which it began. The calculation leaves out thermal and zero-point expansion.", "Through its 2 O and 4 Cl, Cr shares edges with 2 Zn. Through its 1 O and 2 Cl, Zn shares an edge with 1 Cr. That count leaves out C.", "The strongest bonds, judged by their lengths, form separate CrZn₂H₃₈C₁₈O₄Cl₄ groups, and the shortest contact between those is H–H at 2.27 Å. Between atoms other than H it is C–C at 3.50 Å.", "The formation energy is relative to antiferromagnetic bcc Cr, hcp Zn, H₂ molecules, graphite, O₂ molecules and Cl₂ molecules.", "The magnetic order is undecided, since the lowest states are too close to rank with confidence. The spins lie 7.6 Å or more apart and hardly couple, so they would be paramagnetic at all but the lowest temperatures.", "The band gap is direct, at the zone-boundary point k = (0.5, 0, 0.5). Both edges of the gap belong to the majority spin. The conduction bands are as low at the zone-boundary point k = (0.5, 0.5, 0), to within 0.01 eV. Here k is in the reciprocal axes of the conventional cell."]}, "run_times": {"relaxation_and_ground_state": ["The learned potential PET-OMat, first guess at the structure, which DFT may not use (67 atoms): 43 s on 4 vCPUs (Intel Xeon).", "r²SCAN+rVV10 single point, 17 runs: from 9 s (67 atoms, 12 k-points, spin-polarised, light settings) to 2.4 min (67 atoms, 90 k-points, spin-polarised) on 16 vCPUs, summing to 6.7 min.", "r²SCAN+rVV10 relaxation, 8 runs (spin-polarised): from 18 s (67 atoms, 18 k-points, 2 steps) to 94 s (67 atoms, 90 k-points, 2 steps) on 16 vCPUs (AMD EPYC), summing to 8.2 min.", "r²SCAN+rVV10 single point with band energies, 2 runs (67 atoms, 90 k-points, spin-polarised): 71 s (bands at 78 k-points) and 86 s (bands at 82 k-points) on 16 vCPUs (AMD EPYC).", "Together these used 4.7 vCPU-hours."]}}